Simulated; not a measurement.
{"formula": "PtC10N2H8Br2Cl2", "space_group": "P-1", "property": "electric field gradients and quadrupole couplings", "method": {"name": "r²SCAN+rVV10", "program": "dft", "known_error": "In our tests on 74 crystals, 83 quadrupole couplings of various elements lay typically 10% from the measured ones, and within 25% four times in five, though small ones can be far off."}, "notes": ["The gradients are for atoms at rest. Vzz is the tensor's principal value of largest size. A coupling is the size of eQVzz/h, for the isotope's tabulated quadrupole moment Q (Stone, IAEA, INDC(NDS)-0833, 2021). A site's number counts its element's sites in the structure's order.", "Spin–orbit coupling is left out, which can move the gradients at and beside Pt. In our tests it moved some heavy elements' by next to nothing, and Bi's in Bi₂Se₃ by over half.", "Our tests had no ²H, and no ¹⁴N in a molecule. Where water or a CH₃, NH₃ or NH₄ group turns, a measured coupling is an average, and can be far smaller.", "The remaining notes are on the crystal's structure and ground state.", "In a crystal of molecules, the gap in r²SCAN+rVV10 was typically 35 to 45% narrower than by G₀W₀ in our tests.", "With spin–orbit coupling a gap in r²SCAN+rVV10 is usually too narrow, so it needn't be nearer the real one than the gap without."], "values": {"sites": {"N": {"Vzz_1e21_V_per_m2": -3.85, "asymmetry": 0.04, "isotope": "14N", "quadrupole_coupling_size_MHz": 1.9, "highest_NQR_line_MHz": 1.45}, "H1": {"Vzz_1e21_V_per_m2": 2.73, "asymmetry": 0.07, "isotope": "2H", "quadrupole_coupling_size_MHz": 0.188, "highest_NQR_line_MHz": 0.144}, "H2": {"Vzz_1e21_V_per_m2": 2.79, "asymmetry": 0.08, "isotope": "2H", "quadrupole_coupling_size_MHz": 0.193, "highest_NQR_line_MHz": 0.149}, "H3": {"Vzz_1e21_V_per_m2": 2.85, "asymmetry": 0.05, "isotope": "2H", "quadrupole_coupling_size_MHz": 0.197, "highest_NQR_line_MHz": 0.15}, "H4": {"Vzz_1e21_V_per_m2": 2.74, "asymmetry": 0.09, "isotope": "2H", "quadrupole_coupling_size_MHz": 0.189, "highest_NQR_line_MHz": 0.146}, "Pt": {"Vzz_1e21_V_per_m2": null}, "C1": {"Vzz_1e21_V_per_m2": 3.27, "asymmetry": 0.16}, "C2": {"Vzz_1e21_V_per_m2": -2.97, "asymmetry": 0.77}, "C3": {"Vzz_1e21_V_per_m2": 3.39, "asymmetry": 0.18}, "C4": {"Vzz_1e21_V_per_m2": -2.79, "asymmetry": 0.75}, "C5": {"Vzz_1e21_V_per_m2": -3.15, "asymmetry": 0.41}, "Br": {"Vzz_1e21_V_per_m2": 77.9, "asymmetry": 0.08, "isotope": "79Br", "quadrupole_coupling_size_MHz": 581, "highest_NQR_line_MHz": 291}, "Cl": {"Vzz_1e21_V_per_m2": 20.5, "asymmetry": 0.01, "Vzz_axis": "towards a neighbouring Pt", "isotope": "35Cl", "quadrupole_coupling_size_MHz": 40.6, "highest_NQR_line_MHz": 20.3}}}, "structure": {"cell": {"a": 3.891, "b": 8.312, "c": 10.11, "alpha": 89.06, "beta": 81.56, "gamma": 78.19}, "sites": [["N", "2i", 0.0379, 0.8256, 0.1397], ["H", "2i", 0.0602, 0.5647, 0.8156], ["H", "2i", 0.1288, 0.3328, 0.9795], ["H", "2i", 0.1468, 0.4813, 0.3987], ["H", "2i", 0.1913, 0.9755, 0.272], ["Pt", "1a", 0, 0, 0], ["C", "2i", 0.0013, 0.5527, 0.2061], ["C", "2i", 0.0355, 0.3215, 0.8851], ["C", "2i", 0.1106, 0.5791, 0.327], ["C", "2i", 0.1369, 0.8549, 0.2576], ["C", "2i", 0.1702, 0.7335, 0.353], ["Br", "2i", 0.2839, 0.7815, 0.5216], ["Cl", "2i", 0.371, 0.8169, 0.8457]], "relaxed_in": "r²SCAN+rVV10", "starting_structure": "a measured one from the Crystallography Open Database"}, "ground_state": {"method": "r²SCAN+rVV10", "program": "dft", "energy_above_hull_meV_per_atom": 287, "magnetic_order": "none"}, "notes_on_the_results": {"notes": ["In 10²¹ V/m², Vzz comes out as +8.9 (asymmetry 0.38) at Pt. That isn't given as a value, since it's what is left of large parts that cancel, on which our codes have disagreed.", "By Löwdin's projections, Cl's p orbital along the axis of Vzz holds 1.61 electrons, and the two across it 1.95 each on average. These counts move charge from anions to cations, so they compare only between sites with like neighbours, and to about 0.03 electron. In our tests such counts followed large changes of a gradient, but not always those of about 10%."]}, "run_times": {"this_property": ["r²SCAN+rVV10 single point with electric field gradients (25 atoms, 160 k-points): 16 s on 16 vCPUs (AMD EPYC).", "r²SCAN+rVV10 single point (25 atoms, 160 k-points): 20 s on 16 vCPUs (AMD EPYC).", "Together these used 9.6 vCPU-minutes."]}}